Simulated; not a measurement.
{"formula": "Zn2CoTeO6", "space_group": "C2/c", "property": "Bader charges", "method": {"name": "r²SCAN+U (U = 2.3 eV on Co), with Bader's analysis of the density", "program": "our DFT code", "known_error": "In our tests on over 100 crystals, our DFT code's and VASP's mean charges of an element differed by 0.01 e in the median, and by about 0.3 e at most, in perchlorates, where our DFT code's match a calculation with all the electrons."}, "notes": ["A Bader charge is not an oxidation state: in a salt it's usually smaller, and in an alloy it also counts how the atoms share the space.", "Our own script averages the atoms' charges, and gives any maximum of the density on a bond between two like atoms of a non-metal or metalloid to those atoms.", "The values leave out spin–orbit coupling.", "The remaining notes are on the crystal's structure and ground state.", "In our tests on oxides, the gap in r²SCAN with a U missed measured ones by 0.5 eV on average, and was about as often too wide as too narrow.", "r²SCAN+U can choose the wrong magnetic order, or give one to a crystal that really has none."], "caution": "The crystal's structure or ground state is in some doubt; see the notes after the results.", "structure": {"cell": {"a": 9.621, "b": 9.029, "c": 5.34, "beta": 97.7}, "sites": [["Zn", "8f", 0.1852, 0.0965, 0.301], ["Co", "4e", 0, 0.413, 0.25], ["Te", "4e", 0, 0.7626, 0.25], ["O", "8f", 0.1041, 0.251, 0.0804], ["O", "8f", 0.1093, 0.4014, 0.6266], ["O", "8f", 0.1265, 0.0939, 0.6408]], "relaxed_in": "r²SCAN+U (U = 2.3 eV on Co)", "starting_structure": "a calculated one from the Alexandria database"}, "values": {"mean_charges_e": {"Zn": 1.36, "Co": 1.42, "Te": 3.42, "O": -1.26}, "mean_basin_volumes_Å3": {"Zn": 10.5, "Co": 9.3, "Te": 8.5, "O": 12.7}}, "ground_state": {"method": "r²SCAN+U", "program": "our DFT code", "energy_above_hull_meV_per_atom": 0, "magnetic_order": "antiferromagnetic", "kind_of_order_is_decided_in_this_method": false}, "notes_on_the_results": {"notes": ["The remaining notes are on the crystal's structure and ground state.", "The magnetic order is undecided, since the lowest states are too close to rank with confidence."]}, "run_times": {"this_property": ["Our DFT code, r²SCAN+U single point with Bader charges (40 atoms, 90 k-points, spin-polarised): 77 s on 16 vCPUs (AMD EPYC)."]}}